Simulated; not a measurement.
{"formula": "Ca2Ir2Ga3Al", "space_group": "Cm", "property": "Mössbauer parameters", "of": {"nucleus": "193Ir"}, "method": {"name": "r²SCAN", "program": "dft", "known_error": "These runs use's own PAW data, which differ from the ground state's."}, "notes": ["Spin–orbit coupling is left out, which can move the gradients at and beside Ir. In our tests it moved some heavy elements' by next to nothing, and Bi's in Bi₂Se₃ by over half."], "structure": {"cell": {"a": 10.533, "b": 4.145, "c": 7.15, "beta": 90.45}, "sites": [["Ca", "2a", 0, 0, 0], ["Ca", "2a", 0.1218, 0, 0.5061], ["Ir", "2a", 0.2739, 0, 0.0044], ["Ir", "2a", 0.8448, 0, 0.5064], ["Ga", "2a", 0.3981, 0, 0.3098], ["Ga", "2a", 0.3988, 0, 0.6984], ["Ga", "2a", 0.7186, 0, 0.8093], ["Al", "2a", 0.7325, 0, 0.1953]], "relaxed_in": "r²SCAN", "starting_structure": "a calculated one from the Open Quantum Materials Database"}, "values": {"sites": {"Ir1": {"isomer_shift_mm_per_s": 1.01, "quadrupole_splitting_mm_per_s": 2.12, "Vzz_1e21_V_per_m2": 13.6, "asymmetry": 0.24, "Vzz_axis": "at 76° to its shortest bond (to Al)"}, "Ir2": {"isomer_shift_mm_per_s": 0.92, "quadrupole_splitting_mm_per_s": 1.97, "Vzz_1e21_V_per_m2": 12.7, "asymmetry": 0.12, "Vzz_axis": "along a"}}, "mean_isomer_shift_mm_per_s": 0.97}, "ground_state": {"method": "r²SCAN", "program": "dft", "energy_above_hull_meV_per_atom": 84, "magnetic_order": "none"}, "notes_on_the_results": {"notes": ["The parameters are for atoms at rest. Velocities are for the γ ray of 73 keV. The splitting has the sign of eQVzz, for the ground level's tabulated quadrupole moment Q of +751 mb (Stone, IAEA, INDC(NDS)-0833, 2021). A site's number counts its element's sites in the structure's order.", "By Löwdin's projections in the DFT code, Ir1's d orbitals hold 8.22 electrons, and dxy + dx²−y² − (dxz + dyz)/2 − dz² is −0.09, with z along the axis of Vzz; Ir2's d orbitals hold 8.20 electrons, and dxy + dx²−y² − (dxz + dyz)/2 − dz² is −0.11, with z along the axis of Vzz. These counts move charge from anions to cations, so they compare only between sites with like neighbours, and to about 0.03 electron. A positive imbalance makes Vzz more positive, but uneven p orbitals, which aren't counted, often outweigh it.", "The isomer shift is against Ir metal, from the density at the nucleus by a straight line that is fitted to the measured shifts of 7 sites. So few sites make the known error itself unsure, and five of them are complex ions, which we calculated in salts of our own choice."]}, "run_times": {"this_property": ["r²SCAN single point with electric field gradients (8 atoms, 2,560 k-points): 47 s on 16 vCPUs (Intel Xeon).", "r²SCAN single point with electric field gradients on a coarser k-mesh as a check (8 atoms, 1,296 k-points): 2.4 min on 4 vCPUs (Intel Xeon).", "r²SCAN single point (8 atoms, 576 k-points): 18 s on 16 vCPUs (AMD EPYC).", "Together these used 27 vCPU-minutes."]}}